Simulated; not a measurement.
{"fragment": "CH3C(C)CH2", "formula": "C4H5", "face": "CoAl(110)", "about": "Part of a network of reactions for the thermal atomic layer deposition of CoAl on itself. The slab was cut from the crystal at rev-vdW-DF2's lattice (a = 2.839 Å), and is 6.2 Å thick, with its lowest 50% of atoms held and Al and Co outermost. It's the face that NiAl and RhAl have lowest in rev-vdW-DF2, and its surface energy is 5% above that of CoAl's own lowest, (210), at the middle of the film's range of chemical potentials. In rev-vdW-DF2's tests of this slab with Cl, CO and an adatom, a finer k-mesh than the energies' moved an energy of adsorption by up to 0.02 eV (0.8%), a wider cell (where the site was the same) by 0.006 eV (0.3%), and more held layers by 0.04 eV (1.9%), where the percentages are of those energies' mean size. The clean slab has no moment in rev-vdW-DF2, but r²SCAN+rVV10 has a magnetic state that is 41 meV an atom lower, which isn't used.", "method": "Plane-wave PAW DFT. rev-vdW-DF2 made the structures and vibrations, from starts that learned potentials proposed, and r²SCAN+rVV10, optB88-vdW and RPBE are single points on those structures. optB88-vdW is close kin to rev-vdW-DF2, so their agreement shows little, and RPBE has no dispersion, so it binds large fragments too weakly. A star marks what is adsorbed. Each fragment is alone in its cell on a clean face, where a film that grows is crowded and rough. Energies are electronic, with no zero-point energy unless they say so. The slab is Al32Co32, with its lowest 32 atoms held, in a cell of 0.91 nm² by 22.5 Å, with a dipole correction. Its k-mesh is 2×2 shifted for structures and 3×3 shifted for energies, which are extrapolated from a Gaussian smearing of 0.2 eV. Each energy had a search for lower electronic states. rev-vdW-DF2's also tested for a magnet, and the other methods have spin only where it found one. Free molecules and solids were relaxed in rev-vdW-DF2 too, in cells and meshes of their own, and each method has one cutoff for them and the slab. Atoms count as bonded within 1.22 times the sum of their covalent radii plus 0.1 Å, and hollows of different stacking aren't told apart. Wavenumbers are with the slab held still, so by the reduced mass the stretch of a bond to one of its atoms is too low, by up to about half where that atom is much the lighter.", "search": "The learned potential PET-MAD relaxed 112 starts, which were made by docking it at random sites. It then tried 64 changes to the lowest. Another learned potential relaxed 144 more starts. DFT relaxed 5 of the proposed structures.", "known_errors": ["Against 9 binding energies of H, O and small molecules on Ru, Rh and Ir, derived from measurements, the mean absolute error was 0.33 eV (29% of the mean size) in rev-vdW-DF2, 0.49 (43%) in r²SCAN+rVV10, 0.33 (29%) in optB88-vdW and 0.29 (25%) in RPBE. In rev-vdW-DF2, all of them were too strong. RPBE's error is mostly that of NH₃ and two alkanes, which it binds too weakly or not at all. In rev-vdW-DF2, 7 differences between them of over 0.2 eV (0.61 on average) were 25% off, and 100% had the right sign. So rev-vdW-DF2 missed our pass mark (0.2 eV and 25%, with differences under 50% off and 85% right in sign). Trends between faces are barely tested. No measured case had a halogen, a precursor or a large ligand, or was on Mo or a compound.", "A random 75 early fragments were searched again, about three times as hard and from another seed. In rev-vdW-DF2 that found a state over 0.1 eV lower (3% of a mean formation energy) in 6 of them, by at most 0.8 eV. The larger ones among them had had about 50 to 65 starts on PET-MAD, where later ones have 112."], "first_starts_that_became_something_else_on_PET-MAD": {"cyclo[C(CH3)CCH2]*": 1}, "formation_energy_eV": {"reaction": "4 CH4(g) → CH3C(C)CH2* + 5.5 H2(g)", "rev-vdW-DF2": 3.38, "r²SCAN+rVV10": 3.65, "optB88-vdW": 3.48, "RPBE": 4.73, "range": "1.35 eV, 35% of their mean size (0.27 eV without RPBE)", "signs": "agree"}, "in_rev-vdW-DF2": {"bonded": "C to 2 Al and 2 Co; C to 1 Co; C to 1 Al and 1 Co", "bonds_to_the_slab_Å": {"C1–Co(s)": [1.77, 1.98], "C1–Al(s)": [2.35, 2.48], "C2–Co(s)": [2.08], "C3–Co(s)": [2.09], "C3–Al(s)": [2.52]}, "own_bonds_Å": {"C1–C2": 1.41, "C2–C3": 1.46, "C3–H4": 1.1, "C3–H5": 1.1, "C2–C6": 1.51, "C6–H7": 1.1, "C6–H8": 1.1, "C6–H9": 1.1}, "bader_charge_e": -1.09, "bader_charges_e": {"C1": -0.87, "C2": -0.07, "C3": -0.29, "H4": 0.02, "H5": 0.03, "C6": 0.02, "H7": 0.01, "H8": 0.03, "H9": 0.02}, "work_function_eV": {"clean": 5.0, "with_it": 4.27}, "d_band_centre_of_the_bonded_atoms_when_clean_eV": -0.72, "largest_move_of_a_slab_atom_Å": 0.26, "wavenumbers_cm-1": "87 112 164 186 217 345 365 459 493 524 746 867 934 971 999 1068 1220 1342 1358 1409 1413 1433 2917 2925 2986 3004 3021", "poses_and_their_eV_above_it_on_the_structures_mesh": [["C to 2 Al and 2 Co; C to 1 Co; C to 1 Al and 1 Co", 0.0], ["C to 2 Al and 2 Co", 0.08], ["C to 1 Al and 2 Co; C to 1 Al and 1 Co (×2)", 0.37], ["C to 2 Al and 2 Co; C to 1 Co; C to 1 Al and 2 Co; H to 1 Co", 0.48]], "structure_Å": "C1 0.00 0.00 1.16; C2 -0.84 -0.71 2.03; C3 -0.80 -2.16 1.93; H4 0.17 -2.64 2.13; H5 -1.63 -2.69 2.42; C6 -1.79 -0.04 3.00; H7 -1.97 1.02 2.75; H8 -1.34 -0.08 4.01; H9 -2.75 -0.56 3.04; Al(s) -1.82 1.17 -0.07; Al(s) 1.59 -1.25 -0.04; Co(s) 0.66 1.04 -0.11; Co(s) -1.01 -1.28 0.04; Al(s) -0.10 -3.56 -0.05"}, "run_times": ["a search for a fragment's poses with the learned potential PET-MAD (73 atoms): 628 s on 16 vCPUs (AMD EPYC).", "relaxations with a learned potential, and not DFT (73 atoms): 8 s on one shared H100.", "rev-vdW-DF2 relaxation of a slab, 6 runs (64 to 73 atoms): 17 to 162 s each on 16 vCPUs (AMD EPYC).", "rev-vdW-DF2 single point on a slab, with a search for lower electronic states, 4 runs (64 to 73 atoms): 11 to 610 s each on 16 vCPUs (AMD EPYC).", "r²SCAN+rVV10 single point on a slab, with a search for lower electronic states, 2 runs (64 to 73 atoms): 62 to 115 s each on 16 vCPUs (AMD EPYC).", "optB88-vdW single point on a slab, with a search for lower electronic states, 2 runs (64 to 73 atoms): 23 to 39 s each on 16 vCPUs (AMD EPYC).", "RPBE single point on a slab, with a search for lower electronic states, 2 runs (64 to 73 atoms): 15 to 36 s each on 16 vCPUs (AMD EPYC).", "rev-vdW-DF2 force constants of an adsorbate by finite differences in the DFT code, 2 runs (73 atoms): 302 to 417 s each on 16 vCPUs (AMD EPYC)."]}